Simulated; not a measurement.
{"formula": "Ho2O2S", "space_group": "P-3m1", "property": "relaxed structure and formation energy", "method": {"name": "r²SCAN", "program": "our DFT code", "known_error": "On compounds of trivalent lanthanides with 4f in the core in our tests, it missed measured volumes by 1.5% and five formation enthalpies by 0.1 eV per atom on average. Its competing phases and elements may have used any of our builds. Put on one zero, their energies agreed within 0.13 meV per atom in nine of ten, but about one magnetic run in fifty ended in another state."}, "notes": ["A learned potential took the relaxation's first steps, and DFT finished it. No distortion of lower symmetry was looked for, except any that an order of spins or orbitals brings, so the crystal may be unstable against one.", "The hull is built from a list of measured and predicted phases of these elements, in the same method. Most of those were relaxed by a learned potential and then loosely by DFT, which in a few left the potential's cell as it was.", "Ho is calculated as trivalent, with its 4f electrons held in the core, so their moment and levels are left out. Its PAW file is pslibrary's, regenerated with an added f projector that was set by agreement with VASP.", "Holding 4f in the core leaves false steps in formation energy from one lanthanide to the next. In our tests against measurement, and relative to La₂O₃, the sesquioxides in plain r²SCAN are bound too weakly by 0.4 eV for each Pr, 0.25 for Nd and 0.1 for Sm, and too strongly by up to 0.1 for Tb to Er and 0.2 for Tm. Gd's and Lu's, with 4f in the valence, are 0.15 and 0.2 too weak on that scale. The steps are smaller in alloys. The energy above the hull mostly cancels these steps. A frozen 4f shell overstates the lanthanides' contraction. In our r²SCAN tests against measured cells, insulators' volumes were typically 2% too large with Pr or Nd and 1 to 2% too small with Dy to Tm, against 0.5% too large with Y, La or Lu.", "The gap in r²SCAN is usually too narrow, but the 4f levels that are left out, above all Pr's and Tb's, can really lie inside a wide gap, and make the real one narrower still."], "structure": {"cell": {"a": 3.761, "c": 6.551}, "sites": [["Ho", "2d", "1/3", "2/3", 0.2834], ["O", "2d", "1/3", "2/3", 0.6289], ["S", "1a", 0, 0, 0]], "relaxed_in": "r²SCAN", "before_relaxation": {"source": "a calculated one from the Materials Project", "space_group": "P-3m1", "cell": {"a": 3.762, "c": 6.554}, "sites": [["Ho", "2d", "1/3", "2/3", 0.2834], ["O", "2d", "1/3", "2/3", 0.6291], ["S", "1a", 0, 0, 0]]}}, "values": {"formation_energy_eV_per_atom": -3.575, "energy_above_hull_meV_per_atom": 0, "band_gap_eV": 3.41, "gap_is_direct": false, "least_direct_gap_eV": 3.69, "density_g_per_cm3": 8.15, "volume_Å3_per_atom": 16.05, "magnetic_order_without_4f_moments": "none", "dimensions_of_bonding": 3, "is_polar": false, "nearest_neighbours_Å": {"Ho–O": 2.25, "Ho–S": 2.86}, "neighbours": {"Ho": "4 O (3 at 2.25 and 1 at 2.26 Å) and 3 S at 2.86 Å", "O": "4 Ho (3 at 2.25 and 1 at 2.26 Å)", "S": "6 Ho at 2.86 Å"}, "shortest_distances_of_other_pairs_Å": {"Ho–Ho": 3.57}, "lowest_mixture_of_other_formulas": [{"formula": "Ho2O3", "space_group": "Ia-3", "share_of_atoms": 0.5, "formation_energy_eV_per_atom": -3.946, "structure_is_from": "the Materials Project"}, {"formula": "Ho2OS2", "space_group": "P2_1/c", "share_of_atoms": 0.5, "formation_energy_eV_per_atom": -2.981, "structure_is_by_analogy": true}], "energy_above_that_mixture_meV_per_atom": -112}, "measured": ["Measured: density 8.02 g/cm³ (X-ray)."], "repeats": [{"of": "relaxation and ground state", "report": ["VASP relaxed Ho₂O₂S again in r²SCAN, from our DFT code's structure but with its own starting spins, with VASP's own PAW files and energies of the elements. Our DFT code's values are in brackets.", "It has space group P-3m1, with a = 3.763 Å (3.761 Å), c = 6.559 Å (6.551 Å), and no atom shifted by more than 0.002 Å within the cell.", "Formation energy: −3.558 eV per atom (−3.575).", "Volume: 16.09 Å³ per atom (16.05).", "Gap: 3.41 eV (3.41).", "VASP holds the 4f electrons of Ho in the core too. The f projector that our DFT code uses there was set by agreement with VASP, so this repeat isn't wholly independent."], "run_times": {"this_calculation": ["The learned potential PET-OMat, finite-difference Hessian to precondition DFT's relaxation (5 atoms): 10 s on 4 vCPUs (Intel Xeon)."]}}], "notes_on_the_results": {"notes": ["Through its 4 O and 3 S, Ho shares edges with 12 Ho, and corners with 3 Ho.", "The formation energy is relative to hcp Ho (taken without spin, though weak 5d moments would lower that metal by about 20 meV per atom in r²SCAN with 4f frozen), O₂ molecules and orthorhombic S₈.", "Learned potentials relaxed some other structures of this formula and put them higher, and DFT didn't calculate them, so one may still be lower. The nearest are in space groups P6_3/mmc and I4/mmm, and are estimated to lie about 15 and 135 meV per atom higher.", "The relaxed crystal is itself among the listed phases, one from the Materials Project, and the Materials Project or the COD lists a sample in its space group.", "No moments survive from a start with parallel spins.", "The band gap is indirect, from A to K. The least direct gap lies at Γ."]}, "run_times": {"relaxation_and_ground_state": ["Our DFT code, r²SCAN single point, 2 runs (5 atoms): 6 s (144 k-points, spin-polarised) and 6 s (576 k-points) on 4 vCPUs (AMD EPYC).", "Our DFT code, r²SCAN relaxation (5 atoms, 144 k-points, 6 steps): 7 s on 4 vCPUs (AMD EPYC).", "Our DFT code, r²SCAN single point with band energies, 3 runs (5 atoms, 144 k-points): from 5 s (bands at 29 k-points) to 7 s (bands at 126 k-points) on 4 vCPUs, summing to 17 s.", "Together these used 2.4 vCPU-minutes."]}}